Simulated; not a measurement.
{"formula": "Li3FeAl2O6", "space_group": "C2/m", "property": "orbital make-up of the electronic states", "method": {"name": "r²SCAN+U (U = 2.5 eV on Fe), with Löwdin's projections of the states", "program": "our DFT code", "known_error": "In our tests on eleven compounds of Cr to Ni, VASP's U, which acts on other orbitals than our DFT code's, gave the d states 1 to 9 points more of the valence edge, in one made the lowest empty state another band's, and moved the d states' centre up by up to 0.4 eV and the anion's p down by up to 0.6 in the five where those were compared, while another choice of orbitals often changes a share by 10 to 60% of itself."}, "notes": ["Our DFT code projects the states on free atoms' orbitals, made orthogonal by Löwdin's method, and our own script averages over energy, so counts and shares are approximate.", "A shell's centre is the mean energy of the middle 80% of its filled states, over all its element's atoms, and its marks are the means around their 10% and 90% points. Its count includes its share of the bonds, so a formally empty shell has one too.", "What a shell has below the lowest energy that is counted, as in the 2s bands of N, O and F, is left out, so its count can be short.", "Energies are from the valence-band top, and states are counted down to −12 eV. A shell may have gaps between its marks, so its centre is a mean and needn't be a level. Weight in a distant band can pull a mark far out, and the centre too.", "The U lowers the filled states of the shell that it acts on and raises the empty ones, so these figures depend on its size.", "The shares of the highest filled and the lowest empty state are means over any states that are degenerate with them. Those within 0.3 eV can differ, since a flatter band nearby can outweigh that state.", "The rest of the states lies in shells that aren't named, such as most elements' outer s, or in no orbital, as between the atoms. Most metals' empty p shells aren't projected on, so their neighbours' counts and shares take in part of that weight.", "The remaining notes are on the crystal's structure and ground state.", "In our tests on oxides, the gap in r²SCAN with a U missed measured ones by 0.5 eV on average, and was about as often too wide as too narrow.", "r²SCAN+U can choose the wrong magnetic order, or give one to a crystal that really has none."], "values": {"filled_shells": {"Fe 3d": {"electrons_per_atom": 5.7, "centre_eV": -5.63, "lower_mark_eV": -7.0, "upper_mark_eV": -1.7}, "Al 3p": {"electrons_per_atom": 0.7, "centre_eV": -4.12, "lower_mark_eV": -5.8, "upper_mark_eV": -2.2}, "O 2p": {"electrons_per_atom": 5.2, "centre_eV": -2.82, "lower_mark_eV": -5.4, "upper_mark_eV": -1.0}}, "shares_within_0.3_eV_of_the_valence_band_top_percent": {"O 2p": 78, "Fe 3d": 18, "Al 3p": 1, "the rest": 3}, "shares_within_0.3_eV_of_the_conduction_band_bottom_percent": {"Fe 3d": 91, "O 2p": 8, "the rest": 2}, "shares_of_the_highest_filled_state_percent": {"O 2p": 80, "Fe 3d": 17, "Al 3p": 1, "the rest": 3}, "shares_of_the_lowest_empty_state_percent": {"Fe 3d": 93, "O 2p": 4, "the rest": 3}}, "structure": {"cell": {"a": 4.946, "b": 8.568, "c": 5.034, "beta": 109.13}, "sites": [["Li", "2a", 0, 0, 0], ["Li", "4g", 0, 0.3312, 0], ["Fe", "2d", 0, 0.5, 0.5], ["Al", "4h", 0, 0.1666, 0.5], ["O", "4i", 0.2245, 0, 0.7204], ["O", "8j", 0.2474, 0.3257, 0.7188]], "relaxed_in": "r²SCAN+U (U = 2.5 eV on Fe)", "starting_structure": "a calculated one from the Materials Project"}, "ground_state": {"method": "r²SCAN+U", "program": "our DFT code", "energy_above_hull_meV_per_atom": 22, "magnetic_order": "antiferromagnetic"}, "run_times": {"this_property": ["Our DFT code, r²SCAN+U single point with density of states (24 atoms, 108 k-points, 1,014-point k-mesh for the density of states, spin-polarised): 66 s on 16 vCPUs (Intel Xeon)."]}}